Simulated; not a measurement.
{"formula": "Mg2TiO2(BO3)", "space_group": "Pbam", "property": "band gap and magnetic moments under pressure", "method": {"name": "r²SCAN+U (U = 1.4 eV on Ti), from cells of slightly less and more volume with the shape and atoms relaxed, at 0 K", "program": "dft", "known_error": "In our tests of r²SCAN on nine mostly stiff crystals without moments, the gap's dE/d ln V was on average 1.0 eV from the measured one and its dE/dP 7 meV per GPa, though a soft crystal's error per GPa can be many times that, and those tests say nothing of a magnet's slopes."}, "notes": ["The remaining notes are on the crystal's structure and ground state.", "r²SCAN+U can choose the wrong magnetic order, or give one to a crystal that really has none.", "A U can give moments to a compound with one d electron that really has none, as it does the metal SrVO₃, and VO₂, whose ions really pair."], "caution": "Some of these results are doubtful; see the notes after them.", "values": {"gap_slope_with_pressure_meV_per_GPa": -14.7, "gap_slope_with_log_volume_eV": 2.42, "least_direct_gap_slope_with_log_volume_eV": 2.39, "log_moment_slope_with_log_volume": 0.16, "hydrostatic_bulk_modulus_GPa": 165}, "structure": {"cell": {"a": 9.278, "b": 12.378, "c": 3.057}, "sites": [["Mg", "2a", 0, 0, 0], ["Mg", "2d", 0, 0.5, 0.5], ["Mg", "4g", 0.0058, 0.2816, 0], ["Ti", "4h", 0.2407, 0.1153, 0.5], ["B", "4h", 0.223, 0.8605, 0.5], ["O", "4g", 0.1098, 0.1422, 0], ["O", "4g", 0.1142, 0.5784, 0], ["O", "4h", 0.1287, 0.3582, 0.5], ["O", "4h", 0.1463, 0.9568, 0.5], ["O", "4h", 0.1459, 0.7644, 0.5]], "relaxed_in": "r²SCAN+U (U = 1.4 eV on Ti)", "starting_structure": "a calculated one from the Materials Project"}, "ground_state": {"method": "r²SCAN+U", "program": "dft", "energy_above_hull_meV_per_atom": 0, "band_gap_eV": 1.89, "magnetic_order": "antiferromagnetic"}, "notes_on_the_results": {"notes": ["With 2% less and more volume (steps of 0.02 in ln V), and the shape and atoms relaxed, in the same magnetic order, the pressure changes by +3.43 and −3.15 GPa, which is a bulk modulus of 165 GPa. Each 1% of volume changes a by 0.32%, b by 0.29% and c by 0.40%.", "The r²SCAN+U gap changes by −50 meV when squeezed and by +46 meV when stretched, so dE/d ln V is 2.42 eV and dE/dP is −14.7 meV per GPa.", "The least direct gap changes by −49 meV when squeezed and by +46 meV when stretched, so its dE/d ln V is 2.39 eV and its dE/dP is −14.5 meV per GPa.", "The integral of the spin density's size, which is 0.11 μB per atom, changes by −0.33% when squeezed and by +0.33% when stretched, so d ln m/d ln V is 0.16.", "Its elastic constants didn't settle whether the structure is mechanically stable, and these results are for it with its symmetry kept."]}, "run_times": {"this_property": ["r²SCAN+U relaxation in a fixed cell, 6 runs (72 atoms, 60 k-points, spin-polarised): from 1.7 min (2 steps) to 4.5 min (3 steps) on 16 vCPUs (Intel Xeon), summing to 17 min.", "r²SCAN+U single point with band energies, 3 runs (72 atoms, 60 k-points, spin-polarised): from 82 s (bands at 27 k-points) to 1.7 min (bands at 28 k-points) on 16 vCPUs, summing to 4.5 min.", "Together these used 5.8 vCPU-hours."]}}